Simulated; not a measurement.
{"formula": "TaAl3", "space_group": "I4/mmm", "property": "relaxed structure and ground state", "method": {"name": "BLYP", "program": "dft", "in_general": "The crystal is relaxed with density functional theory in a plane-wave PAW code, using BLYP, a GGA functional, with spin. DFT starts from a learned potential's guess (PET-MAD or PET-OMat) where that lies near the starting structure, and from the starting structure too where the guess goes far. A few collinear magnetic orders are tried wherever a moment survives, and the relaxation keeps the starting symmetry unless such an order lowers it. All this is at 0 K, for perfectly ordered crystals, without zero-point energy, spin–orbit coupling, a Hubbard U or long-range dispersion forces."}, "structure": {"cell": {"a": 3.891, "c": 8.667}, "sites": [["Ta", "2a", 0, 0, 0], ["Al", "2b", 0, 0, 0.5], ["Al", "4d", 0, 0.5, 0.25]], "relaxed_in": "BLYP", "starting_structure": "a measured one from the Crystallography Open Database", "before_relaxation": {"space_group": "I4/mmm", "cell": {"a": 3.841, "c": 8.54}, "sites": [["Ta", "2a", 0, 0, 0], ["Al", "2b", 0, 0, 0.5], ["Al", "4d", 0, 0.5, 0.25]]}}, "values": {"volume_Å3_per_atom": 16.41, "density_g_per_cm3": 6.63, "formation_energy_eV_per_atom": -0.314, "band_gap_eV": 0.0, "magnetic_order": "none"}, "measured": ["Measured at an unlisted temperature: a = 3.841 Å and c = 8.540 Å (Condron et al., Inorganic Chemistry, 2003; COD 4312726). The relaxed volume is 4.2% larger."], "notes_on_the_results": {"notes": ["Relaxed TaAl₃: space group I4/mmm, 4 atoms in the primitive cell, 16.41 Å³ per atom, 6.63 g/cm³", "Neighbours: Ta has 12 Al (4 at 2.75 and 8 at 2.91 Å) [cuboctahedron]. Al1 has 4 Ta at 2.75 Å and 8 Al at 2.91 Å [cuboctahedron]. Al2 has 8 Al (4 at 2.75 and 4 at 2.91 Å) and 4 Ta at 2.91 Å [cuboctahedron]. The shortest Ta–Ta distance is 3.89 Å.", "Formation energy: −0.314 eV per atom, from bcc Ta (space group Im-3m) and fcc Al (space group Fm-3m).", "Magnetism: no moments survive from a start with parallel spins.", "Band gap (BLYP): none, as the valence and conduction bands overlap, by at least 0.39 eV. The density of states at the Fermi level, averaged over about 0.1 eV, is 0.17 per eV per atom."]}, "run_times": {"this_calculation": ["BLYP single point, 3 runs (4 atoms): from 2 s (147 k-points, spin-polarised) to 3 s (512 k-points, light settings) on 4 vCPUs (AMD EPYC), summing to 8 s.", "BLYP relaxation, 2 runs (4 atoms): 4 s (600 k-points, 5 steps) and 13 s (3,200 k-points, 4 steps) on 4 vCPUs (AMD EPYC).", "BLYP single point with band energies, 4 runs (4 atoms, 800 k-points): from 3 s (bands at 11 k-points) to 13 s (bands at 969 k-points) on 4 vCPUs (AMD EPYC), summing to 28 s.", "Together these used 3.5 vCPU-minutes."]}}